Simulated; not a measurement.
{"formula": "BaPdSe2", "space_group": "Cmcm", "property": "orbital make-up of the electronic states", "method": {"name": "r²SCAN+rVV10, with Löwdin's projections of the states", "program": "our DFT code", "known_error": "In our tests on 61 crystals, our DFT code and VASP agreed within 0.05 eV on a centre and 1 point on a share nine times in ten, but another choice of orbitals often changes a share by 10 to 60% of itself, and typically moves a centre by 0.1 eV, or by 0.3 for an early metal's d and 0.7 for a metal's p."}, "notes": ["Our DFT code projects the states on free atoms' orbitals, made orthogonal by Löwdin's method, and our own script averages over energy, so counts and shares are approximate.", "A shell's centre is the mean energy of the middle 80% of its filled states, over all its element's atoms, and its marks are the means around their 10% and 90% points. Its count includes its share of the bonds, so a formally empty shell has one too.", "Energies are from the valence-band top, and states are counted down to −12 eV, or −17 for Ba 5p and Se 4p. A shell may have gaps between its marks, so its centre is a mean and needn't be a level. Weight in a distant band can pull a mark far out, and the centre too.", "The shares of the highest filled and the lowest empty state are means over any states that are degenerate with them. Those within 0.3 eV can differ, since a flatter band nearby can outweigh that state.", "The rest of the states lies in shells that aren't named, such as most elements' outer s, or in no orbital, as between the atoms. Most metals' empty p shells aren't projected on, so their neighbours' counts and shares take in part of that weight.", "The empty d shell of Ba is projected on for the shares, and not for the counts.", "The d shell of Ba is wide enough to take in part of the neighbours' states, so its weight in the filled states can be too high.", "These states are calculated without spin–orbit coupling, which would split Ba 5p and Se 4p."], "caution": "The crystal's structure or ground state is in some doubt; see the notes after the results.", "structure": {"cell": {"a": 7.083, "b": 11.057, "c": 5.739}, "sites": [["Ba", "4c", 0, 0.3513, 0.25], ["Pd", "4a", 0, 0, 0], ["Se", "8g", 0.2401, 0.1004, 0.25]], "relaxed_in": "r²SCAN+rVV10", "starting_structure": "a calculated one from the Alexandria database"}, "values": {"filled_shells": {"Ba 5p": {"electrons_per_atom": 6.0, "centre_eV": -12.96, "lower_mark_eV": -13.7, "upper_mark_eV": -12.1}, "Pd 4d": {"electrons_per_atom": 9.0, "centre_eV": -2.59, "lower_mark_eV": -4.5, "upper_mark_eV": -0.9}, "Se 4p": {"electrons_per_atom": 4.9, "centre_eV": -2.59, "lower_mark_eV": -4.6, "upper_mark_eV": -0.7}}, "shares_within_0.3_eV_of_the_valence_band_top_percent": {"Pd 4d": 68, "Se 4p": 23, "Ba 5d": 6, "the rest": 2}, "shares_within_0.3_eV_of_the_conduction_band_bottom_percent": {"Se 4p": 46, "Pd 4d": 31, "Ba 5d": 19, "the rest": 4}, "shares_of_the_highest_filled_state_percent": {"Pd 4d": 71, "Se 4p": 23, "Ba 5d": 4, "the rest": 3}, "shares_of_the_lowest_empty_state_percent": {"Se 4p": 39, "Pd 4d": 33, "Ba 5d": 27, "the rest": 1}}, "ground_state": {"method": "r²SCAN+rVV10", "program": "our DFT code", "energy_above_hull_meV_per_atom": 32, "magnetic_order": "none"}, "notes_on_the_results": {"notes": ["The highest energy at which Ba 5p holds most of the states is −12.85 eV, with no empty range between that and the next filled states.", "The remaining notes are on the crystal's structure and ground state.", "In r²SCAN+rVV10, a gap as narrow as this crystal's is often half the real one, or less."]}, "run_times": {"this_property": ["Our DFT code, r²SCAN+rVV10 single point with density of states, 2 runs (8 atoms, 5×5×5 k-mesh, 10×10×10 k-mesh for the density of states): 17 s each on 16 vCPUs (AMD EPYC).", "Of these, the runs added for the analysis of the shells (methods run: r²SCAN+rVV10) used 4.5 vCPU-minutes.", "Of these, the runs added for the analysis of the band edges (methods run: r²SCAN+rVV10) used 4.5 vCPU-minutes.", "A calculation may also rest on runs that weren't added for it."]}}